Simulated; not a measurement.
{"formula": "LiMg(SO4)F", "space_group": "P-1", "property": "elastic stiffness", "method": {"name": "r²SCAN, from the stresses under strains of about 1% with the atoms relaxed, at 0 K", "program": "dft", "known_error": "In our tests of r²SCAN on semiconductors and insulators without moments, the bulk modulus was typically 6% from the measured one (167 crystals), and the shear modulus 4%, mostly too high (57)."}, "notes": ["The constants are the independent ones, in Voigt's notation, with x along a and y in the plane of a and b.", "The first three moduli are a polycrystal's, as Hill's means of Reuss's and Voigt's bounds, and they give the sound speeds and the Debye temperature. The hydrostatic bulk modulus is a single crystal's, in the limit of zero pressure. The minimum conductivity is Cahill's estimate of what vibrations alone would carry in the same solid fully disordered, at high temperature, and isn't the crystal's.", "An elastically stable crystal can still have unstable vibrations.", "The remaining notes are on the crystal's structure and ground state.", "The gap in r²SCAN is typically 20 to 30% too narrow, by our tests."], "values": {"bulk_modulus_GPa": 64.1, "shear_modulus_GPa": 33.8, "young_modulus_GPa": 86.1, "poisson_ratio": 0.28, "elastically_stable": true, "elastic_constants_GPa": {"C11": 145, "C12": 41.7, "C13": 34.6, "C22": 127, "C23": 41.7, "C33": 103, "C44": 49.5, "C55": 35.2, "C66": 17.8, "C14": 11.1, "C15": -6.2, "C16": -15.7, "C24": 8.9, "C25": 2.6, "C26": -10.2, "C34": -1.3, "C35": -7.8, "C36": -3.6, "C45": 5.5, "C46": 3.1, "C56": -0.6}, "density_g_per_cm3": 2.78, "hydrostatic_bulk_modulus_GPa": 60.2, "bulk_modulus_bounds_GPa": [60.2, 68.0], "shear_modulus_bounds_GPa": [29.8, 37.7], "universal_anisotropy_index": 1.4, "bulk_over_shear_modulus": 1.9, "young_moduli_along_x_y_z_GPa": [113, 100, 84.0], "linear_compressibilities_along_x_y_z_per_TPa": [5.28, 4.92, 6.41], "longitudinal_sound_speed_km_per_s": 6.27, "transverse_sound_speed_km_per_s": 3.49, "mean_sound_speed_km_per_s": 3.88, "debye_temperature_K": 521, "minimum_lattice_thermal_conductivity_W_per_m_K": 1.5}, "structure": {"cell": {"a": 5.154, "b": 5.394, "c": 7.111, "alpha": 106.81, "beta": 107.69, "gamma": 97.52}, "sites": [["Li", "2i", 0.2632, 0.6335, 0.2786], ["Mg", "1a", 0, 0, 0], ["Mg", "1b", 0, 0, 0.5], ["S", "2i", 0.3285, 0.635, 0.749], ["O", "2i", 0.114, 0.6542, 0.8489], ["O", "2i", 0.2697, 0.7658, 0.5891], ["O", "2i", 0.3215, 0.3514, 0.6455], ["O", "2i", 0.3889, 0.2435, 0.0918], ["F", "2i", 0.1088, 0.9165, 0.2555]], "relaxed_in": "r²SCAN", "starting_structure": "a calculated one from the Alexandria database"}, "ground_state": {"method": "r²SCAN", "program": "dft", "energy_above_hull_meV_per_atom": 2, "magnetic_order": "none"}, "run_times": {"this_property": ["r²SCAN relaxation in a fixed cell for the elastic constants, 13 runs (16 atoms, 120 k-points): from 12 s (5 steps) to 34 s (6 steps) on 16 vCPUs (Intel Xeon), summing to 4.2 min."]}}